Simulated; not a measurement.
{"formula": "Tl3CrU3S8", "space_group": "R-3m", "property": "magnetic ground state among collinear orders", "method": {"name": "r²SCAN+rVV10", "program": "dft", "known_error": "On compounds of Ce, Yb and the actinides in our tests, it told rightly whether a magnet has a net moment or is an antiferromagnet in 29 of 41, and gave moments to 30 of 43 that have no magnetic order. Its competing phases and elements may have used any of our builds. Put on one zero, their energies agreed within 0.13 meV per atom in nine of ten, but about one magnetic run in fifty ended in another state."}, "notes": ["The moments are spins alone, and a site's is that within a sphere whose radius is about 0.4 of its atom's shortest bond.", "A label such as S1 counts that element's sites, in the structure's order.", "The values with spin–orbit coupling rest on a further run, with no atom moved and the spins started along c. All the others leave it out. A small change in an actinide's spin doesn't show that the coupling matters little.", "The polarisation is averaged over about 0.1 eV.", "A partly filled 5f shell has several states in r²SCAN, and a calculation can end in one that is up to 0.1 eV per atom above the lowest, with another gap and another ranking of the magnetic orders.", "The moments on uranium are the spins alone, without the orbital moment, which opposes the spin and is usually as large or larger. The real moments on uranium, and their order, may be quite different, or they may vanish.", "Without a U, r²SCAN+rVV10 can turn an insulating sulfide or selenide with moments into a metal, as r²SCAN did GaV₄S₈ in our tests, though most such metals had no gap in HSE06 either.", "r²SCAN+rVV10 can give a metal moments that are too large, or that the real one lacks, and can choose the wrong order."], "caution": "Some of these results are doubtful; see the notes after them.", "structure": {"cell": {"a": 7.849, "c": 22.614}, "sites": [["Tl", "9d", 0.5, 0, 0.5], ["Cr", "3a", 0, 0, 0], ["U", "9e", 0.5, 0, 0], ["S", "6c", 0, 0, 0.2649], ["S", "18h", 0.1546, 0.8454, 0.0628]], "relaxed_in": "r²SCAN+rVV10", "starting_structure": "a calculated one from the Alexandria database"}, "values": {"magnetic_order": "ferromagnetic", "kind_of_order_is_decided_in_this_method": false, "net_moment_μB_per_formula_unit": 11.0, "magnetisation_T": 0.32, "site_moments_μB": {"Cr": 3.06, "U": 2.26, "S1": -0.04, "S2": -0.07}, "spin_polarisation_at_fermi_level_percent": 100, "whole_band_gap_of_the_insulating_spin_eV": 2.35, "with_spin_orbit": {"sizes_of_spin_moments_μB": {"Cr": 3.08, "U": 2.11}, "net_spin_moment_μB_per_formula_unit": 10.62}, "without_it_on_the_same_k_points": {"sizes_of_spin_moments_μB": {"Cr": 3.05, "U": 2.26}, "net_spin_moment_μB_per_formula_unit": 11.0}, "list_of_orders": [{"order": "parallel spins", "energy_meV_per_magnetic_atom": 0}, {"order": "spins opposed in none of the Cr–U pairs at 3.92 Å, none of the U–U pairs at 3.92 Å and all of the Cr–U pairs at 7.87 Å", "energy_meV_per_magnetic_atom": 1.2}, {"order": "Cr opposed to U (spins opposed in all of the Cr–U pairs at 3.92 Å, none of the U–U pairs at 3.92 Å and all of the Cr–U pairs at 7.87 Å)", "energy_meV_per_magnetic_atom": 28}]}, "ground_state": {"method": "r²SCAN+rVV10", "program": "dft", "energy_above_hull_meV_per_atom": 78}, "notes_on_the_results": {"notes": ["By their coarse meshes of k-points, the list's energies can be several meV off.", "The magnetic order is undecided, since the lowest states are too close to rank with confidence. One of them has opposed spins and no net moment, and the values are for another.", "This is the lowest state found from ten collinear starts. The list's distances and energies, per Cr or U atom, are from rougher runs with fewer k-points, on the structure relaxed from parallel spins. With the full k-points, and relaxed only where that promised a gain, the best other state lies 0.8 meV per Cr or U atom higher. The list leaves out further states, from +28 up.", "The Cr ions lie on a symmetry axis and, by a rough count from the net moment, may have their d level partly filled, and no run started from a Jahn–Teller distortion that alternates from ion to ion. So r²SCAN+rVV10 could have missed a gap that needs such a distortion, or an order of the orbitals or charges.", "It is a half-metal, with its gap in the minority spin. r²SCAN puts the filled 5f levels of uranium too high and the empty ones too low, which can close a gap, and then makes its magnetic order and spin polarisation unreliable."]}}